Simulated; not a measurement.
{"formula": "IrSn2", "space_group": "Fm-3m", "property": "relaxed structure and ground state", "method": {"name": "PBE+D3", "program": "dft", "in_general": "The crystal is relaxed with density functional theory in a plane-wave PAW code, using PBE+D3, with spin. That is PBE, a GGA functional, with the D3(BJ) correction for dispersion forces. DFT starts from a learned potential's guess (PET-MAD or PET-OMat) where that lies near the starting structure, and from the starting structure too where the guess goes far. A few collinear magnetic orders are tried wherever a moment survives, and the relaxation keeps the starting symmetry unless such an order lowers it. All this is at 0 K, for perfectly ordered crystals, without zero-point energy, spin–orbit coupling or a Hubbard U."}, "structure": {"cell": {"a": 6.366}, "sites": [["Ir", "4a", 0, 0, 0], ["Sn", "8c", 0.25, 0.25, 0.25]], "relaxed_in": "PBE+D3", "starting_structure": "a measured one from the Crystallography Open Database", "before_relaxation": {"space_group": "Fm-3m", "cell": {"a": 6.338}, "sites": [["Ir", "4a", 0, 0, 0], ["Sn", "8c", 0.25, 0.25, 0.25]]}}, "values": {"volume_Å3_per_atom": 21.5, "density_g_per_cm3": 11.06, "formation_energy_eV_per_atom": -0.281, "band_gap_eV": 0.0, "magnetic_order": "none"}, "measured": ["Measured at an unlisted temperature: a = 6.338 Å (Wyckoff, Crystal Structures, volume 1, 1963; COD 9009019). The relaxed volume is 1.3% larger."], "notes_on_the_results": {"notes": ["Relaxed IrSn₂: space group Fm-3m, 3 atoms in the primitive cell, 21.50 Å³ per atom, 11.06 g/cm³", "Neighbours: Ir has 8 Sn at 2.76 Å [cube]. Sn has 4 Ir at 2.76 Å and 6 Sn at 3.18 Å.", "Formation energy: −0.281 eV per atom, from fcc Ir (space group Fm-3m) and white Sn (space group I4_1/amd; PBE+D3 puts this form 49 meV per atom lower than grey Sn).", "Magnetism: no moments. No lower state came from starting with parallel spins.", "Band gap (PBE+D3): none, so it is a metal. The density of states at the Fermi level, averaged over about 0.1 eV, is 0.45 per eV per atom."]}, "run_times": {"this_calculation": ["PBE+D3 single point, 4 runs (3 atoms): from 3 s (8×8×8 k-mesh, light settings) to 4 s (8×8×8 k-mesh, spin-polarised, light settings) on 4 vCPUs (Intel Xeon), summing to 14 s.", "PBE+D3 relaxation, 2 runs (3 atoms, 4 steps): 4 s (8×8×8 k-mesh) and 6 s (15×15×15 k-mesh) on 4 vCPUs (Intel Xeon).", "PBE+D3 single point with band energies (3 atoms, 9×9×9 k-mesh, bands at 132 k-points): 5 s on 4 vCPUs (Intel Xeon).", "s-dftd3, D3 dispersion energies at several volumes (3 atoms): 1 s on 4 vCPUs (Intel Xeon).", "Together these used 2.0 vCPU-minutes."]}}